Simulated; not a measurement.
{"material": "amorphous Si₀.₇Ti₀.₃O₂ on SiGe₃", "family": "amorphous insulators on silicon, germanium and other cubic channels", "design": {"channel": "SiGe3", "host": "Si", "guest": "Ti", "share": 0.3, "nitrogen": 0}, "what": "one periodic stack of amorphous Si₀.₇Ti₀.₃O₂ and SiGe₃(001), with two interfaces", "formula": "Ti13Ge64O104Si55", "method": "A stack is periodic, with two abrupt interfaces on SiGe₃(001), and has no native oxide, interlayer, hydrogen or fixed charge. The insulator has just enough extra anions to take the electrons of the faces' cut bonds. The channel is an unstrained, ordered cell of eight atoms, and not a random alloy. The insulator was melted and quenched between the faces by the learned potential PET-MAD, with every mass set to 25 u, under restraints that keep the channel whole, its back bonds free of anions, the anions apart and the film unpolarised. Then r²SCAN relaxed it for up to about eight steps at one k-point, with the channel's inner planes held, and lined up the two sides by the potentials at their atoms. The insulator's edges are medians over 6 cells of the glass alone, which PET-MAD quenched and r²SCAN relaxed. They are from PBE0 with 1/ε∞ of exact exchange, in one snapshot of PET-MAD's zero-point and 300 K vibrations. The channel's edges are HSE06's at r²SCAN's lattice, with the valence edge raised as spin–orbit coupling raises r²SCAN's. The code is our DFT code, but for the channel's lattice and spin–orbit shift and the glass's ε∞, which are VASP's.", "check_against_measurements": {"summary": "This method failed its check, against internal photoemission from one group on 12 channels and photoemission from seven groups on silicon. Between channels, a change in the insulator's conduction edge over the channel's valence edge was 0.68 eV off (root mean square), where 0.5 was allowed and predicting no change gives 0.70. A change of insulator was 0.69 eV off for electrons, against 0.64, and 0.87 for holes, against 0.92. Without silica, both were about twice as far off as predicting no change. Against internal photoemission, the conduction edges of insulators other than silica lay 0.5 eV too low on silicon, on average, and 0.5 eV too high on germanium. Barriers for holes were 0.7 eV too high on average, and Al₂O₃'s and HfO₂'s on silicon 0.9 to 2.3 eV too high. Nine of the alloy channels weren't compared, SiGe among them. The channel's gap, which the barrier for electrons subtracts, is unchecked, as are the density, the permittivity and the bonds.", "properties": {}}, "caveats": ["The potential feels no long-range field, and it sets where the ions near the interface end up, and so the interface's dipole. Melting eight pairs again in r²SCAN moved their mean barriers by up to 0.7 eV, and the standard errors leave that out.", "A stack has a gap if r²SCAN gives it over 0.3 eV at its one k-point. The others are averaged in, and the mean is unsound if they are the majority.", "By our own rule, a cell is partly crystallised if its cations' strongest Bragg peak is over half a perfect crystal's. Glassy ones have 0.15 to 0.4 of it, and some lie between.", "The hybrid's gaps of these glasses can miss those of real films by about 2 eV either way. Silica's is 9.9 eV against a measured 8.9 (Afanas'ev and Stesmans, 2000)."], "this_stack": {"electron_barrier_ev": 2.205, "hole_barrier_ev": 4.189, "r2scan_gap_at_one_k_point_ev": 1.269}, "mean_of_all_stacks": {"electron_barrier_ev": 1.945, "hole_barrier_ev": 4.45, "percent_with_a_gap": 100.0}, "partly_crystallised": false, "strongest_bragg_peak_of_the_cations": 0.201, "mean_atom_of_the_channel_faces": {"bonds_to_insulator_anions": 2.0, "bonds_to_insulator_cations": 0.062, "bonds_along_the_face": 0.0, "share_with_under_four_bonds": 0.0}, "largest_force_left_ev_angstrom": 0.083, "quench_ps": 13.8, "structure_from_learned_potential": {"lattice_angstrom": [[11.229, 0.0, 0.0], [0.0, 11.229, 0.0], [0.0, 0.0, 33.113]], "sites_fractional": [["Ge", 0.9919, 0.9943, 0.4233], ["Ge", 0.27, 0.2733, 0.4133], ["Ge", 0.9891, 0.4776, 0.4192], ["Ge", 0.2561, 0.7838, 0.4179], ["Ge", 0.4802, 0.9786, 0.4294], ["Ge", 0.7746, 0.2757, 0.4215], ["Ge", 0.4739, 0.4902, 0.4177], ["Ge", 0.7774, 0.7756, 0.432], ["Ge", 0.3879, 0.123, 0.3807], ["Ge", 0.3652, 0.6342, 0.3789], ["Ge", 0.8741, 0.1275, 0.3807], ["Ge", 0.8718, 0.6289, 0.3842], ["Si", 0.1251, 0.3775, 0.375], ["Si", 0.1274, 0.8958, 0.3767], ["Si", 0.6276, 0.3821, 0.3809], ["Si", 0.6306, 0.8782, 0.3873], ["Si", 0.2563, 0.0087, 0.3378], ["Si", 0.249, 0.5032, 0.3376], ["Si", 0.7473, 0.9991, 0.3416], ["Si", 0.7501, 0.5045, 0.3403], ["Ge", 0.0002, 0.2481, 0.3377], ["Ge", 0.0026, 0.7539, 0.3407], ["Ge", 0.5094, 0.253, 0.3392], ["Ge", 0.5069, 0.7562, 0.3414], ["Ge", 0.1264, 0.1236, 0.2967], ["Ge", 0.3736, 0.3764, 0.2967], ["Ge", 0.1264, 0.6236, 0.2967], ["Ge", 0.3736, 0.8764, 0.2967], ["Ge", 0.6264, 0.1236, 0.2967], ["Ge", 0.8736, 0.3764, 0.2967], ["Ge", 0.6264, 0.6236, 0.2967], ["Ge", 0.8736, 0.8764, 0.2967], ["Ge", 0.0014, 0.9986, 0.2534], ["Ge", 0.2486, 0.2514, 0.2534], ["Ge", 0.0014, 0.4986, 0.2534], ["Ge", 0.2486, 0.7514, 0.2534], ["Ge", 0.5014, 0.9986, 0.2534], ["Ge", 0.7486, 0.2514, 0.2534], ["Ge", 0.5014, 0.4986, 0.2534], ["Ge", 0.7486, 0.7514, 0.2534], ["Ge", 0.3736, 0.1236, 0.211], ["Ge", 0.3736, 0.6236, 0.211], ["Ge", 0.8736, 0.1236, 0.211], ["Ge", 0.8736, 0.6236, 0.211], ["Si", 0.1264, 0.3764, 0.211], ["Si", 0.1264, 0.8764, 0.211], ["Si", 0.6264, 0.3764, 0.211], ["Si", 0.6264, 0.8764, 0.211], ["Si", 0.2486, 0.9986, 0.1696], ["Si", 0.2486, 0.4986, 0.1696], ["Si", 0.7486, 0.9986, 0.1696], ["Si", 0.7486, 0.4986, 0.1696], ["Ge", 0.0014, 0.2514, 0.1696], ["Ge", 0.0014, 0.7514, 0.1696], ["Ge", 0.5014, 0.2514, 0.1696], ["Ge", 0.5014, 0.7514, 0.1696], ["Ge", 0.1264, 0.1236, 0.1272], ["Ge", 0.3736, 0.3764, 0.1272], ["Ge", 0.1264, 0.6236, 0.1272], ["Ge", 0.3736, 0.8764, 0.1272], ["Ge", 0.6264, 0.1236, 0.1272], ["Ge", 0.8736, 0.3764, 0.1272], ["Ge", 0.6264, 0.6236, 0.1272], ["Ge", 0.8736, 0.8764, 0.1272], ["Ge", 0.9972, 0.006, 0.082], ["Ge", 0.2486, 0.2507, 0.0821], ["Ge", 0.0021, 0.5038, 0.0811], ["Ge", 0.2366, 0.7584, 0.085], ["Ge", 0.5039, 0.0062, 0.0825], ["Ge", 0.7482, 0.2487, 0.0826], ["Ge", 0.5053, 0.4973, 0.0868], ["Ge", 0.7522, 0.7509, 0.0827], ["Ge", 0.3796, 0.1321, 0.0379], ["Ge", 0.3658, 0.6185, 0.0519], ["Ge", 0.8646, 0.1204, 0.0366], ["Ge", 0.8723, 0.6291, 0.0361], ["Si", 0.1334, 0.3812, 0.0395], ["Si", 0.1289, 0.8932, 0.0394], ["Si", 0.6309, 0.3847, 0.043], ["Si", 0.6398, 0.8875, 0.0422], ["Si", 0.2844, 0.9833, 0.9981], ["Si", 0.2903, 0.4808, 0.0037], ["Si", 0.7644, 0.9766, 0.99], ["Si", 0.7601, 0.4817, 0.9973], ["Ge", 0.9767, 0.2787, 0.0018], ["Ge", 0.9876, 0.7848, 0.9978], ["Ge", 0.4988, 0.279, 0.9979], ["Ge", 0.4787, 0.7706, 0.0192], ["Si", 0.6779, 0.0944, 0.5939], ["O", 0.7774, 0.3735, 0.7535], ["O", 0.6932, 0.5144, 0.9555], ["Ti", 0.9985, 0.9498, 0.8596], ["Ti", 0.5296, 0.5599, 0.749], ["Si", 0.1806, 0.2288, 0.7577], ["O", 0.7972, 0.1982, 0.9166], ["Ti", 0.3466, 0.0062, 0.7506], ["Si", 0.9243, 0.2645, 0.9121], ["O", 0.3498, 0.3964, 0.4352], ["O", 0.4136, 0.9445, 0.7963], ["Si", 0.004, 0.208, 0.828], ["O", 0.8833, 0.399, 0.9003], ["O", 0.3574, 0.6991, 0.6726], ["Ti", 0.4595, 0.3791, 0.4943], ["O", 0.1685, 0.1683, 0.6033], ["Ti", 0.6097, 0.1874, 0.5008], ["O", 0.112, 0.2646, 0.8003], ["Si", 0.6621, 0.1545, 0.9249], ["O", 0.3656, 0.7677, 0.8468], ["O", 0.9925, 0.809, 0.8321], ["O", 0.0376, 0.0407, 0.4717], ["Si", 0.8384, 0.2864, 0.6343], ["Si", 0.0155, 0.4548, 0.6016], ["O", 0.0851, 0.0553, 0.6789], ["Si", 0.0952, 0.6514, 0.4851], ["Si", 0.3248, 0.8963, 0.8302], ["O", 0.6636, 0.5702, 0.7142], ["O", 0.8954, 0.1793, 0.722], ["O", 0.9099, 0.6055, 0.7098], ["O", 0.0135, 0.2138, 0.8771], ["Si", 0.2925, 0.5967, 0.699], ["O", 0.3381, 0.8998, 0.7101], ["O", 0.5982, 0.1439, 0.8802], ["O", 0.302, 0.442, 0.8179], ["Si", 0.8546, 0.6625, 0.6057], ["O", 0.8914, 0.8816, 0.437], ["O", 0.6643, 0.1958, 0.7224], ["Si", 0.0116, 0.1742, 0.6921], ["Si", 0.391, 0.3527, 0.7937], ["O", 0.1723, 0.6557, 0.8145], ["O", 0.2606, 0.0273, 0.9515], ["O", 0.7873, 0.5609, 0.8107], ["O", 0.3878, 0.3906, 0.9836], ["O", 0.7533, 0.745, 0.4841], ["O", 0.6657, 0.97, 0.7375], ["Si", 0.2486, 0.4512, 0.6318], ["O", 0.4676, 0.6341, 0.901], ["O", 0.377, 0.8618, 0.4403], ["Si", 0.1482, 0.6248, 0.9388], ["O", 0.5193, 0.5139, 0.4678], ["O", 0.7965, 0.6637, 0.5598], ["O", 0.144, 0.197, 0.5247], ["O", 0.2619, 0.5683, 0.6014], ["Ti", 0.8045, 0.7728, 0.8892], ["O", 0.198, 0.6294, 0.5183], ["O", 0.5155, 0.0152, 0.4812], ["Si", 0.3507, 0.7122, 0.8916], ["O", 0.1159, 0.9382, 0.8973], ["Si", 0.5802, 0.2085, 0.8357], ["O", 0.8854, 0.3751, 0.4399], ["O", 0.0747, 0.7407, 0.9547], ["Ti", 0.2321, 0.5091, 0.5518], ["O", 0.7541, 0.7799, 0.6951], ["O", 0.1476, 0.7519, 0.4548], ["O", 0.7035, 0.7504, 0.8484], ["O", 0.1068, 0.2582, 0.7167], ["O", 0.0554, 0.5182, 0.9309], ["O", 0.5507, 0.0617, 0.615], ["Si", 0.1575, 0.1066, 0.4877], ["O", 0.3263, 0.8267, 0.9212], ["O", 0.8634, 0.9258, 0.8868], ["O", 0.6252, 0.1217, 0.7989], ["O", 0.4936, 0.8663, 0.6479], ["O", 0.4789, 0.238, 0.4686], ["O", 0.6525, 0.1017, 0.5457], ["Ti", 0.2526, 0.2426, 0.5642], ["O", 0.0277, 0.9672, 0.5967], ["O", 0.6964, 0.759, 0.9292], ["O", 0.5673, 0.6301, 0.7958], ["O", 0.2553, 0.0031, 0.5], ["O", 0.1959, 0.8821, 0.8064], ["O", 0.3804, 0.1506, 0.5483], ["Si", 0.607, 0.0957, 0.7509], ["O", 0.3072, 0.3507, 0.6033], ["O", 0.37, 0.5892, 0.7399], ["O", 0.8844, 0.7982, 0.6172], ["O", 0.7851, 0.0005, 0.6016], ["Si", 0.2545, 0.9484, 0.9101], ["O", 0.3215, 0.3935, 0.5256], ["O", 0.7869, 0.3426, 0.6759], ["O", 0.8746, 0.8875, 0.9776], ["O", 0.972, 0.6928, 0.5051], ["Ti", 0.1473, 0.0316, 0.6279], ["O", 0.8629, 0.3846, 0.9895], ["O", 0.0738, 0.5275, 0.4605], ["O", 0.7294, 0.197, 0.4645], ["O", 0.0428, 0.7463, 0.7575], ["Si", 0.7005, 0.6763, 0.8069], ["O", 0.8919, 0.2894, 0.8172], ["Si", 0.4323, 0.8123, 0.6879], ["Si", 0.0371, 0.6191, 0.7329], ["Si", 0.0996, 0.7731, 0.8015], ["Si", 0.7768, 0.6355, 0.6913], ["O", 0.7313, 0.7705, 0.7716], ["Si", 0.4457, 0.9602, 0.6143], ["Ti", 0.7792, 0.3967, 0.8068], ["O", 0.6865, 0.0321, 0.9525], ["O", 0.1513, 0.6234, 0.7024], ["Ti", 0.1489, 0.4995, 0.8116], ["O", 0.7314, 0.2174, 0.612], ["O", 0.1061, 0.4274, 0.6387], ["Ti", 0.3998, 0.0087, 0.5242], ["O", 0.0645, 0.5082, 0.7637], ["O", 0.3113, 0.4724, 0.6745], ["O", 0.5874, 0.3335, 0.5238], ["O", 0.3072, 0.9883, 0.6261], ["O", 0.8919, 0.3824, 0.6028], ["Si", 0.672, 0.8286, 0.7317], ["O", 0.0952, 0.4257, 0.5609], ["O", 0.4442, 0.2502, 0.8243], ["Ti", 0.5958, 0.6357, 0.9361], ["O", 0.9552, 0.2112, 0.6484], ["O", 0.3806, 0.8772, 0.9977], ["O", 0.2103, 0.0883, 0.7578], ["O", 0.2414, 0.5776, 0.9721], ["O", 0.9807, 0.5935, 0.601], ["O", 0.8745, 0.8759, 0.5417], ["O", 0.5032, 0.4118, 0.7693], ["O", 0.2248, 0.6412, 0.8975], ["O", 0.009, 0.2425, 0.9512], ["O", 0.7777, 0.6062, 0.6426], ["O", 0.0408, 0.4831, 0.8518], ["O", 0.9926, 0.0663, 0.8205], ["O", 0.5358, 0.7788, 0.7217], ["O", 0.5753, 0.2388, 0.9522], ["O", 0.4678, 0.1004, 0.7377], ["Si", 0.8947, 0.9153, 0.5891], ["Si", 0.7833, 0.2731, 0.7189], ["O", 0.2007, 0.1842, 0.4492], ["Si", 0.8472, 0.7454, 0.5224], ["O", 0.522, 0.6762, 0.9797], ["O", 0.8943, 0.6376, 0.8912], ["O", 0.6578, 0.3309, 0.8348], ["Si", 0.9665, 0.5134, 0.8923], ["O", 0.3046, 0.3001, 0.7583], ["O", 0.3166, 0.9918, 0.8677], ["O", 0.4372, 0.9143, 0.5668]]}, "structure_after_r2scan": {"lattice_angstrom": [[11.229, 0.0, 0.0], [0.0, 11.229, 0.0], [0.0, 0.0, 33.113]], "sites_fractional": [["Ge", 0.9857, 0.9853, 0.4232], ["Ge", 0.2664, 0.2673, 0.4137], ["Ge", 0.9889, 0.4704, 0.419], ["Ge", 0.2539, 0.7774, 0.4183], ["Ge", 0.4776, 0.9692, 0.4271], ["Ge", 0.7732, 0.2724, 0.422], ["Ge", 0.4709, 0.4821, 0.4199], ["Ge", 0.7751, 0.7676, 0.4301], ["Ge", 0.3842, 0.1187, 0.3811], ["Ge", 0.3637, 0.627, 0.3807], ["Ge", 0.8721, 0.1235, 0.3813], ["Ge", 0.8735, 0.6235, 0.3842], ["Si", 0.1239, 0.372, 0.375], ["Si", 0.1263, 0.8911, 0.3776], ["Si", 0.6254, 0.3789, 0.3821], ["Si", 0.6294, 0.8721, 0.3866], ["Si", 0.253, 0.0058, 0.3376], ["Si", 0.2472, 0.4999, 0.3376], ["Si", 0.7458, 0.9969, 0.3409], ["Si", 0.7484, 0.5019, 0.3403], ["Ge", 0.9978, 0.2449, 0.3374], ["Ge", 0.0016, 0.7515, 0.3403], ["Ge", 0.5073, 0.2503, 0.3393], ["Ge", 0.5028, 0.7516, 0.3412], ["Ge", 0.1264, 0.1236, 0.2967], ["Ge", 0.3736, 0.3764, 0.2967], ["Ge", 0.1264, 0.6236, 0.2967], ["Ge", 0.3736, 0.8764, 0.2967], ["Ge", 0.6264, 0.1236, 0.2967], ["Ge", 0.8736, 0.3764, 0.2967], ["Ge", 0.6264, 0.6236, 0.2967], ["Ge", 0.8736, 0.8764, 0.2967], ["Ge", 0.0014, 0.9986, 0.2534], ["Ge", 0.2486, 0.2514, 0.2534], ["Ge", 0.0014, 0.4986, 0.2534], ["Ge", 0.2486, 0.7514, 0.2534], ["Ge", 0.5014, 0.9986, 0.2534], ["Ge", 0.7486, 0.2514, 0.2534], ["Ge", 0.5014, 0.4986, 0.2534], ["Ge", 0.7486, 0.7514, 0.2534], ["Ge", 0.3736, 0.1236, 0.211], ["Ge", 0.3736, 0.6236, 0.211], ["Ge", 0.8736, 0.1236, 0.211], ["Ge", 0.8736, 0.6236, 0.211], ["Si", 0.1264, 0.3764, 0.211], ["Si", 0.1264, 0.8764, 0.211], ["Si", 0.6264, 0.3764, 0.211], ["Si", 0.6264, 0.8764, 0.211], ["Si", 0.2486, 0.9986, 0.1696], ["Si", 0.2486, 0.4986, 0.1696], ["Si", 0.7486, 0.9986, 0.1696], ["Si", 0.7486, 0.4986, 0.1696], ["Ge", 0.0014, 0.2514, 0.1696], ["Ge", 0.0014, 0.7514, 0.1696], ["Ge", 0.5014, 0.2514, 0.1696], ["Ge", 0.5014, 0.7514, 0.1696], ["Ge", 0.1264, 0.1236, 0.1272], ["Ge", 0.3736, 0.3764, 0.1272], ["Ge", 0.1264, 0.6236, 0.1272], ["Ge", 0.3736, 0.8764, 0.1272], ["Ge", 0.6264, 0.1236, 0.1272], ["Ge", 0.8736, 0.3764, 0.1272], ["Ge", 0.6264, 0.6236, 0.1272], ["Ge", 0.8736, 0.8764, 0.1272], ["Ge", 0.9977, 0.0028, 0.0819], ["Ge", 0.2487, 0.2483, 0.0828], ["Ge", 0.0008, 0.5022, 0.0814], ["Ge", 0.2387, 0.7552, 0.0847], ["Ge", 0.5013, 0.0061, 0.0831], ["Ge", 0.7483, 0.2466, 0.0833], ["Ge", 0.5048, 0.4966, 0.0871], ["Ge", 0.7523, 0.7487, 0.0838], ["Ge", 0.3739, 0.1265, 0.0371], ["Ge", 0.3666, 0.6148, 0.0504], ["Ge", 0.8605, 0.1151, 0.0369], ["Ge", 0.8666, 0.6231, 0.0365], ["Si", 0.1291, 0.3742, 0.0402], ["Si", 0.1253, 0.8846, 0.0385], ["Si", 0.6267, 0.3781, 0.0437], ["Si", 0.6357, 0.8834, 0.0444], ["Si", 0.2802, 0.9739, 0.9977], ["Si", 0.2849, 0.4736, 0.0051], ["Si", 0.7571, 0.9678, 0.9924], ["Si", 0.7565, 0.4723, 0.9987], ["Ge", 0.9736, 0.2699, 0.0021], ["Ge", 0.9803, 0.7753, 0.9983], ["Ge", 0.4952, 0.2726, 0.9987], ["Ge", 0.48, 0.7672, 0.0187], ["Si", 0.6658, 0.0667, 0.5914], ["O", 0.7694, 0.3396, 0.7517], ["O", 0.685, 0.5027, 0.9575], ["Ti", 0.9903, 0.9219, 0.8584], ["Ti", 0.5152, 0.5234, 0.746], ["Si", 0.164, 0.1947, 0.7567], ["O", 0.7889, 0.1712, 0.9183], ["Ti", 0.3293, 0.9778, 0.7463], ["Si", 0.9163, 0.2354, 0.9127], ["O", 0.3453, 0.3892, 0.4368], ["O", 0.3753, 0.9034, 0.7922], ["Si", 0.9902, 0.1782, 0.8279], ["O", 0.8757, 0.3696, 0.9012], ["O", 0.3399, 0.6689, 0.6717], ["Ti", 0.4551, 0.3652, 0.4959], ["O", 0.1562, 0.1417, 0.6023], ["Ti", 0.6057, 0.1734, 0.4996], ["O", 0.0987, 0.2325, 0.7998], ["Si", 0.6513, 0.1359, 0.9261], ["O", 0.3459, 0.7432, 0.8476], ["O", 0.9598, 0.7706, 0.835], ["O", 0.031, 0.0352, 0.4712], ["Si", 0.826, 0.2568, 0.6321], ["Si", 0.0038, 0.4271, 0.6001], ["O", 0.0753, 0.025, 0.6766], ["Si", 0.0926, 0.6416, 0.4842], ["Si", 0.2961, 0.8676, 0.8303], ["O", 0.6501, 0.5401, 0.7117], ["O", 0.8822, 0.1435, 0.7193], ["O", 0.8942, 0.5752, 0.7087], ["O", 0.0021, 0.1807, 0.8772], ["Si", 0.2758, 0.5684, 0.6989], ["O", 0.3273, 0.8775, 0.704], ["O", 0.5873, 0.1236, 0.8813], ["O", 0.2912, 0.4117, 0.8152], ["Si", 0.8438, 0.6361, 0.6032], ["O", 0.8866, 0.8739, 0.4392], ["O", 0.6521, 0.1641, 0.7229], ["Si", 0.9994, 0.142, 0.6896], ["Si", 0.378, 0.3188, 0.7917], ["O", 0.15, 0.6231, 0.8165], ["O", 0.2526, 0.0125, 0.9507], ["O", 0.7772, 0.531, 0.8074], ["O", 0.3833, 0.3846, 0.9849], ["O", 0.7455, 0.7251, 0.4813], ["O", 0.6516, 0.9391, 0.7377], ["Si", 0.2377, 0.4157, 0.6316], ["O", 0.4581, 0.6193, 0.903], ["O", 0.3785, 0.8509, 0.4407], ["Si", 0.1338, 0.6059, 0.9398], ["O", 0.5145, 0.5009, 0.4708], ["O", 0.79, 0.637, 0.5568], ["O", 0.1411, 0.1791, 0.5258], ["O", 0.2527, 0.5308, 0.6006], ["Ti", 0.8075, 0.7426, 0.8813], ["O", 0.1904, 0.6197, 0.5194], ["O", 0.5139, 0.008, 0.4789], ["Si", 0.3382, 0.6924, 0.8932], ["O", 0.1015, 0.916, 0.8991], ["Si", 0.5687, 0.1813, 0.8356], ["O", 0.884, 0.3709, 0.4409], ["O", 0.0561, 0.7205, 0.9542], ["Ti", 0.2178, 0.4901, 0.5495], ["O", 0.7412, 0.7508, 0.693], ["O", 0.1459, 0.7454, 0.4557], ["O", 0.6897, 0.716, 0.8456], ["O", 0.0912, 0.2268, 0.7158], ["O", 0.0465, 0.4944, 0.932], ["O", 0.54, 0.0299, 0.6129], ["Si", 0.1531, 0.097, 0.4865], ["O", 0.3132, 0.8086, 0.9221], ["O", 0.8556, 0.9024, 0.8851], ["O", 0.6133, 0.0895, 0.8], ["O", 0.4785, 0.8295, 0.642], ["O", 0.4764, 0.2289, 0.4681], ["O", 0.6402, 0.0777, 0.5436], ["Ti", 0.2522, 0.2164, 0.5648], ["O", 0.0156, 0.9405, 0.5944], ["O", 0.7096, 0.7342, 0.9242], ["O", 0.554, 0.5914, 0.7931], ["O", 0.2512, 0.9911, 0.4961], ["O", 0.1563, 0.852, 0.8145], ["O", 0.3783, 0.1258, 0.5472], ["Si", 0.5948, 0.0648, 0.7516], ["O", 0.3034, 0.3102, 0.608], ["O", 0.3562, 0.56, 0.7393], ["O", 0.8722, 0.7717, 0.615], ["O", 0.7732, 0.9739, 0.6], ["Si", 0.241, 0.9294, 0.9101], ["O", 0.3158, 0.3722, 0.5291], ["O", 0.7739, 0.3098, 0.6744], ["O", 0.8667, 0.8796, 0.98], ["O", 0.9647, 0.6748, 0.5024], ["Ti", 0.1372, 0.0036, 0.6249], ["O", 0.8611, 0.3777, 0.9903], ["O", 0.0796, 0.5169, 0.4597], ["O", 0.7282, 0.1922, 0.4652], ["O", 0.0181, 0.7131, 0.7599], ["Si", 0.6856, 0.6427, 0.8039], ["O", 0.8795, 0.2621, 0.8181], ["Si", 0.4183, 0.7834, 0.6833], ["Si", 0.0188, 0.5884, 0.7334], ["Si", 0.0695, 0.7363, 0.8048], ["Si", 0.7629, 0.6063, 0.6888], ["O", 0.7134, 0.738, 0.7688], ["Si", 0.4346, 0.9294, 0.6095], ["Ti", 0.7675, 0.3672, 0.8045], ["O", 0.6718, 0.0163, 0.9555], ["O", 0.1358, 0.598, 0.7044], ["Ti", 0.1364, 0.4654, 0.8107], ["O", 0.7176, 0.1897, 0.6103], ["O", 0.094, 0.3947, 0.6369], ["Ti", 0.3959, 0.9881, 0.5201], ["O", 0.0456, 0.4766, 0.764], ["O", 0.2922, 0.4432, 0.6753], ["O", 0.5797, 0.3153, 0.5258], ["O", 0.2977, 0.9603, 0.6218], ["O", 0.88, 0.3548, 0.6015], ["Si", 0.6566, 0.7986, 0.729], ["O", 0.0832, 0.4041, 0.5591], ["O", 0.4323, 0.2208, 0.8238], ["Ti", 0.5958, 0.6253, 0.9346], ["O", 0.9426, 0.1813, 0.6462], ["O", 0.3821, 0.8737, 0.9971], ["O", 0.1901, 0.0531, 0.7567], ["O", 0.2278, 0.5684, 0.9742], ["O", 0.97, 0.5663, 0.6011], ["O", 0.8617, 0.8518, 0.5398], ["O", 0.4892, 0.3748, 0.766], ["O", 0.2131, 0.6205, 0.8992], ["O", 0.0012, 0.2221, 0.952], ["O", 0.7657, 0.5792, 0.6401], ["O", 0.0402, 0.4412, 0.8536], ["O", 0.9758, 0.0377, 0.8193], ["O", 0.5207, 0.7529, 0.7176], ["O", 0.569, 0.2268, 0.9529], ["O", 0.4549, 0.072, 0.7401], ["Si", 0.8827, 0.8893, 0.587], ["Si", 0.7719, 0.2389, 0.717], ["O", 0.195, 0.1837, 0.4505], ["Si", 0.838, 0.7224, 0.5196], ["O", 0.5337, 0.6871, 0.9771], ["O", 0.8885, 0.6021, 0.8875], ["O", 0.6453, 0.3041, 0.8329], ["Si", 0.962, 0.4808, 0.8924], ["O", 0.2901, 0.2621, 0.7575], ["O", 0.299, 0.9683, 0.8663], ["O", 0.4285, 0.8869, 0.5619]]}, "definitions": "The barrier for holes is the channel's valence edge less the insulator's, and that for electrons is the insulator's conduction edge less the channel's. By our own rule, the glass's valence edge passes over one filled level for every 20 anions, which in oxides usually puts it 0.2 to 0.7 eV under the highest, and with nitrogen can put it further. Its conduction edge passes over up to as many empty levels that are spread over fewer than ten atoms.", "run_times": ["r²SCAN and HSE06 on the channel's crystal in our DFT code (8 atoms): 227 s on 16 vCPUs (AMD EPYC).", "melt, quench and vibrations of the glass with PET-MAD, 6 runs (111 atoms): 951 to 2,157 s each on 4 vCPUs (AMD EPYC, Intel Xeon).", "r²SCAN relaxation of the glass in our DFT code, 6 runs (111 atoms): 108 to 285 s each on 16 vCPUs (AMD EPYC).", "levels of the glass in our DFT code, once with HSE06 and twice with dielectric-dependent PBE0, 6 runs (111 atoms): 272 to 908 s each on 16 vCPUs (AMD EPYC, Intel Xeon).", "melt and quench of the insulator on the channel with PET-MAD, 10 runs (236 atoms): 783 to 1,520 s each on 16 vCPUs (AMD EPYC, Intel Xeon).", "r²SCAN relaxation of the stack in our DFT code, 10 runs (236 atoms): 188 to 574 s each on 16 vCPUs (AMD EPYC, Intel Xeon)."]}